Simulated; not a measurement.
{"formula": "LiCu3TiS4", "space_group": "P-43m", "property": "the band gap in LAK, TASK, mTASK or HLE17, semilocal stand-ins for a hybrid", "method": {"name": "a meta-GGA made for gaps, starting from the crystal as relaxed in r²SCAN", "program": "VASP 6.6.1", "settings": {"functional": "HLE17"}, "run_in": "HLE17", "in_general": "Each meta-GGA is self-consistent on the ground state's structure and magnetic order, without spin–orbit coupling. Against measured gaps, our mean signed errors for s–p semiconductors and for insulators over 4.5 eV were: TASK +0.1 and −0.5 eV, mTASK +0.4 and +0.5, LAK −0.2 and −2.4, HLE17 −0.3 and −1.7, and r²SCAN −0.6 and −2.5. All were low for oxides with empty d shells, and TASK averaged −0.7 in oxides and fluorides. VASP gives the levels, and our own scripts find the band edges. Any check in GPAW calls Libxc through a wrapper of our own for LAK and HLE17, and makes some of its PAW files afresh.", "caveats": ["HLE17's authors scaled its exchange and correlation empirically, partly to match semiconductors' measured band gaps, and this crystal may have been among those used."]}, "values": {"band_gap_in_HLE17_in_eV": 1.7, "excess_of_the_least_direct_gap_over_the_band_gap_in_HLE17_in_eV": 0.29}, "structure": {"cell": {"a": 5.475}, "sites": [["Li", "1a", 0, 0, 0], ["Cu", "3c", 0, 0.5, 0.5], ["Ti", "1b", 0.5, 0.5, 0.5], ["S", "4e", 0.2603, 0.2603, 0.2603]], "relaxed_in": "r²SCAN", "starting_structure": "a calculated one, made by putting other elements into a structure from the Materials Project or the Crystallography Open Database and relaxing it with the learned potential PET-OMat"}, "notes_on_the_results": {"notes": ["Band gap in HLE17, by VASP, on the structure that r²SCAN gave: 1.70 eV, indirect, from R to X. The least direct gap is 1.99 eV, at a point near k = (0.5, 0.5, 0.33). Here k is in the reciprocal axes of the conventional cell.", "Band gap in r²SCAN itself, by our DFT code in the ground state: 1.72 eV, indirect, from R to X."]}, "run_times": {"this_calculation": ["VASP, HLE17 ground state and band-edge search (9 atoms, 54 k-points): 4.6 min on 16 vCPUs (AMD EPYC)."]}}